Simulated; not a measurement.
{"formula": "C16H12MnN8", "space_group": "C2/c", "property": "lattice thermal conductivity", "of": {"temperature_K": 600}, "method": {"name": "the phonons' Boltzmann equation with three-phonon, four-phonon and isotope scattering but none by spins, and wave-like tunnelling between branches, on forces from r²SCAN+rVV10", "program": "The DFT code, phono3py 4.13 and FourPhonon 1.3, with our own scripts for the force constants", "known_error": "In our tests near 300 K, some in PBEsol, crystals that were too anharmonic for this method or had imaginary modes came out at 0.3 to 4 times the measured value."}, "notes": ["The forces are those of the antiferromagnetic state that was calculated, at 0 K. Heat that the spins carry is left out, and so is their scattering of phonons. That scattering would lower the lattice's part, above all where the spins are disordered. In our test at 300 K, MnF₂, MnO and MnTe, and NiO and Fe₂O₃ with a U, came out at 0.7 to 1.4 times their measured conductivities, but Cr₂O₃ at 3.4 times.", "Wavevectors q are in the reciprocal axes of the conventional cell.", "The remaining notes are on the crystal's structure and ground state.", "Without a U, the gap in r²SCAN+rVV10 of a compound with moments on an open d shell can be several times too narrow.", "r²SCAN+rVV10 can choose the wrong magnetic order, or give one to a crystal that really has none."], "caution": "Some of these results are doubtful; see the notes after them.", "structure": {"cell": {"a": 16.595, "b": 9.605, "c": 11.825, "beta": 119.59}, "sites": [["Mn", "4c", 0.25, 0.25, 0], ["C", "8f", 0.044, 0.1622, 0.9503], ["C", "8f", 0.0516, 0.1529, 0.2707], ["C", "8f", 0.104, 0.282, 0.3395], ["C", "8f", 0.0847, 0.3592, 0.4232], ["C", "8f", 0.1098, 0.1744, 0.6998], ["C", "8f", 0.1346, 0.4792, 0.4799], ["C", "8f", 0.1752, 0.3303, 0.3195], ["C", "8f", 0.2206, 0.4527, 0.378], ["N", "8f", 0.0407, 0.1229, 0.5971], ["N", "8f", 0.123, 0.1905, 1.0033], ["N", "8f", 0.178, 0.2119, 0.791], ["N", "8f", 0.2006, 0.4721, 0.9564], ["H", "8f", 0.0612, 0.1354, 0.187], ["H", "8f", 0.0301, 0.328, 0.4429], ["H", "8f", 0.0842, 0.0634, 0.3351], ["H", "8f", 0.1209, 0.5412, 0.5452], ["H", "8f", 0.194, 0.2749, 0.256], ["H", "8f", 0.2742, 0.5053, 0.8606]], "relaxed_in": "r²SCAN+rVV10", "starting_structure": "a measured one from the Crystallography Open Database"}, "values": {"conductivity_W_per_m_K": null}, "ground_state": {"method": "r²SCAN+rVV10", "program": "dft", "energy_above_hull_meV_per_atom": 234, "magnetic_order": "antiferromagnetic"}, "notes_on_the_results": {"notes": ["The conductivity isn't settled, since at 600 K the calculated widths of its phonons are on average 53.9% of their frequencies, counting none as over 100%, and we trust this perturbation theory only up to 8%. Without four-phonon scattering, whose calculated rates are unsure once they are so high, the mean width would be 8.1%. The fitted force constants give no imaginary phonon.", "Much of the heat would pass by tunnelling between modes, which this method overestimates in a crystal of weakly bound layers, chains or molecules. The solution itself came to 4.33 W/(m K), as a mean over directions. That and the figures below may be far off, and count as no values. In our tests, crystals that were too anharmonic mostly came out at 0.4 to 0.9 times their measured conductivities, but CuI at 4 times. The force constants were fitted to the forces in 70 randomly displaced supercells, with Born charges found by perturbation theory with PBEsol+U, on the crystal as relaxed in that, with a U of 3.9 eV on Mn.", "By direction, the solution came to 5.97 W/(m K) along a, 3.17 along b and 5.21 along c, and its principal values are 3.17, 3.48 and 6.35. The lowest lies along b. The lowest isn't settled, since much of it is tunnelling between modes, which this method overestimates across weakly bound layers or chains. The middle principal value, 3.48, may be too high, since 100% of it is tunnelling between modes, which this method overestimates across weakly bound chains or molecules.", "The heat capacity is 2.41 MJ/(m³ K). In displacements as large as classical thermal motion's, the cubic forces are 20% of the harmonic ones. The strongest bonds set that figure, which says little of a loosely held atom. Over all the modes, most of which carry little heat, the phonons' widths are on average 53.9% of their frequencies, and would be 8.1% without four-phonon scattering. Four-phonon collisions make 73% of the scattering of those that carry the heat.", "Half of the heat is carried by phonons below 52 cm⁻¹, and nine tenths below 266, in a spectrum that reaches 3192 and whose widest gap runs from 2289 to 3003. Half is carried by free paths of over 0.12 nm, in modes that hold 1.2% of the heat capacity. Half is carried by phonons that are faster than 1.2 km/s, and half by those that live longer than 0.14 ps. These medians follow whichever modes still carry the heat, so more scattering can raise them.", "By frequency, in steps of 200 cm⁻¹ from zero, the shares of the heat are 81, 11, 1, 1, 1 and 0%, with 5% above 1200. By branch, counted from the lowest at each wavevector, the first 6 carry 15, 20, 6, 6, 1 and 2%, and the other 216 together 51%.", "These are the 8 modes with the largest shares of the heat on this mesh of 90 wavevectors, each with its number of equivalent wavevectors, its frequency, speed and lifetime, and their joint share: branch 1 at q = (1/3, 0, 0), ×2, 12 cm⁻¹, 1.7 km/s, 1.1 ps, 7.8%; branch 2 at q = (0, 0, 1/3), ×2, 21 cm⁻¹, 1.7 km/s, 0.78 ps, 6.4%; branch 3 at q = (0, 1/5, 0), ×2, 24 cm⁻¹, 2.7 km/s, 0.27 ps, 4.1%; branch 4 at q = (1/3, 0, 0), ×2, 41 cm⁻¹, 2.4 km/s, 0.29 ps, 3.9%; branch 2 at q = (1/3, 2/5, −1/3), ×4, 27 cm⁻¹, 1.5 km/s, 0.40 ps, 3.0%; branch 2 at q = (0, 1/5, 0), ×2, 14 cm⁻¹, 1.9 km/s, 0.24 ps, 1.9%; branch 1 at q = (1/3, 0, −1/3), ×2, 10 cm⁻¹, 1.0 km/s, 0.49 ps, 1.6%; branch 25 at q = (1/3, 2/5, 0), ×4, 118 cm⁻¹, 1.7 km/s, 0.17 ps, 1.6%. The modes nearest Γ also stand for the longer waves that the mesh misses, so their shares, and those of the lowest frequencies, depend on the mesh. The four-phonon rates are sampled at random, so the lifetime and share of a mode that is scattered mostly that way can be far off.", "It would be 2% higher without four-phonon scattering, the same with one isotope of each element, and the same by relaxation times. Tunnelling between modes gives 100% of it, or 4.3 W/(m K), which is left out of the shares of the heat above. In grains of 100 nm, whose walls scatter every phonon, it is 4.33 W/(m K), or 100% as much. That includes 4.3 W/(m K) of tunnelling, which was calculated again with the walls' scattering added to the modes' widths. Of the heat in those grains, tunnelling aside, half is carried below 53 cm⁻¹ and nine tenths below 266, and the lowest three branches carry 40%. Tunnelling isn't calculated again for the mean values without four-phonon scattering and with one isotope of each element, but is held at 4.3 W/(m K).", "By the fitted force constants, the lowest optical mode at Γ is 35 cm⁻¹, with 42% of its kinetic energy on C, 31% on N and 23% on Mn; and the lowest mode of the waves that double the cell, at q = (1/2, 1/2, 0), is 22 cm⁻¹, with 50% of its kinetic energy on C, 31% on N and 15% on Mn. Under 40 cm⁻¹ the fit can be off by tens of cm⁻¹, and can hide a weak instability. A mode can be low because its atoms are heavy, so these shares needn't show which atom is held most loosely.", "At 600 K its phonons are strongly damped. Heat then also shifts their frequencies, which is left out, and can change the value by a third or more. The widths and the four-phonon share may be too high, and the conductivity too low, since the crystal has stiff bonds, with phonons up to 3192 cm⁻¹, and where such bonds swing, as in a molecular ion, this method can overstate four-phonon scattering. Hydrogen's zero-point motion is large, and its effect on the force constants is left out. In our test, r²SCAN gave LiH 1.5 times its measured conductivity, and NaH 3 times a pressed pellet's.", "In its harmonic spectrum, by frozen waves, a mode at Γ or on the zone's boundary is too soft, beside the calculation's noise, to be sure of its frequency or that it's real.", "The remaining notes are on the crystal's structure and ground state.", "The crystal's relaxation moved far from the starting structure.", "Its volume ends 8% smaller and its cell's c ends 10% shorter than in the measured structure from which it began. The calculation leaves out thermal and zero-point expansion."]}, "run_times": {"this_property": ["Drawing of randomly displaced supercells: 24 s on 4 vCPUs (AMD EPYC).", "r²SCAN+rVV10 single point, 74 runs (spin-polarised): from 11 s (222 atoms, 1 k-point) to 4.0 min (370 atoms, 4 k-points) on 16 vCPUs, summing to 76 min.", "PBEsol+U single point (74 atoms, 16 k-points, spin-polarised): 11 s on 16 vCPUs (AMD EPYC).", "PBEsol+U relaxation, 3 runs (74 atoms, spin-polarised): from 17 s (16 k-points, 2 steps) to 99 s (16 k-points, 16 steps) on 16 vCPUs, summing to 2.6 min.", "PBEsol+U single point with band energies, 2 runs (74 atoms, 48 k-points, spin-polarised): 56 s (bands at 53 k-points) and 76 s (bands at 76 k-points) on 16 vCPUs.", "PBEsol+U DFPT permittivity and Born charges with their ground state (74 atoms, 18 k-points, further k-points of its own for the field's response, spin-polarised): 2.0 min on 16 vCPUs (AMD EPYC).", "phono3py and FourPhonon, phonon Boltzmann transport with three-phonon scattering and randomly sampled four-phonon processes, after a fit of force constants to given forces (74 atoms, 90 three-phonon q-points): 79 min on 32 vCPUs (AMD EPYC).", "Together these used 65 vCPU-hours."]}}